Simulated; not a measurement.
{"formula": "Tl3VSe4", "space_group": "I-43m", "property": "point defect", "of": {"defect": "interstitial H"}, "method": {"name": "HSE06 supercell at one k-point, with the atoms held where r²SCAN+rVV10 left them after a search in PBEsol, and corrected for its size", "program": "VASP 6.6.1, with our DFT code for the band gap and the permittivities, and pydefect 0.10.1 for the correction"}, "notes": ["Charges from +1 to −1 were calculated, in a supercell of 48 atoms whose images lie 10.9 Å apart. There, at one mean-value k-point, away from Γ, VASP relaxed ten defect structures with PBEsol, and then, with r²SCAN+rVV10, the best at each charge that the defect held. A relaxation stops, often at its first step in the second functional, once it is predicted to gain under 4 meV more in the first or 8 meV in the second, and that gain is counted. One that runs out of steps may have up to 50 meV left. The size correction (after Kumagai and Oba) uses a static permittivity of 21.", "Only its likeliest places were calculated, so a lower one may have been missed. Only the nearest neighbours are listed, so longer bonds may be left out.", "The remaining notes are on the crystal's structure and ground state.", "The gap in r²SCAN+rVV10 is typically 20 to 30% too narrow, by our tests."], "values": {"host_band_gap_eV": 2.3, "stable_charges": [1, 0], "transition_levels": [{"charges": "+1/0", "above_valence_band_eV": 1.16, "below_conduction_band_eV": 1.14}]}, "structure": {"cell": {"a": 7.729}, "sites": [["Tl", "6b", 0, 0.5, 0.5], ["V", "2a", 0, 0, 0], ["Se", "8c", 0.1703, 0.1703, 0.1703]], "relaxed_in": "r²SCAN+rVV10", "starting_structure": "a calculated one from the Materials Project"}, "ground_state": {"method": "r²SCAN+rVV10", "program": "our DFT code", "energy_above_hull_meV_per_atom": 0, "magnetic_order": "none"}, "notes_on_the_results": {"notes": ["VASP then ran HSE06 on three of the defect's structures and on the perfect cell, with the atoms held. Those are the states that were stable in r²SCAN or might become so, and the hybrid hasn't tested any other charge. The valence-band top is the perfect cell's highest level, moved by r²SCAN's step from its k-point to the true top, and the gap of 2.3 eV is HSE06's by our DFT code. These values leave out spin–orbit coupling, which narrows the ground state's gap by 0.02 eV.", "As the Fermi level rises through the gap, the defect's charge goes from +1 to 0. (+1/0) lies 1.16 eV above the valence-band top and 1.14 eV below the conduction-band bottom. No negative state was found to be stable in the gap (though the crossing (0/−1) lies only 0.11 eV inside the conduction band).", "Counting from the valence-band top, the study from r²SCAN+rVV10's energies, in the same gap, has (+1/0) at 1.39 eV; (0/−1) at 1.98 eV.", "At a charge of +1, it has 1 Se at 1.48 Å. At a charge of 0, with one unpaired electron and 77% of the atoms' spin on one V, it has 1 Se at 1.47 Å."], "on_the_method": {"known_error": "This sort of defect wasn't checked systematically, but donors' levels deeper than 0.1 eV were 0.3 eV from measured ones on average, and anion vacancies' 0.5 eV."}}, "run_times": {"this_property": ["Our DFT code, r²SCAN single point, 2 runs (8 atoms): 6 s (4×4×4 k-mesh) and 10 s (6×6×6 k-mesh) on 4 vCPUs (AMD EPYC).", "Our DFT code, r²SCAN single point with band energies, 2 runs (8 atoms, 4×4×4 k-mesh): 10 s (bands at 19 k-points) and 11 s (bands at 7 k-points) on 4 vCPUs (AMD EPYC).", "Our DFT code, HSE06 single point (8 atoms, 4×4×4 k-mesh): 25 s on 16 vCPUs (Intel Xeon).", "Our DFT code, r²SCAN single point with band energies (8 atoms, 5×5×5 k-mesh, bands at 4 k-points): 14 s on 4 vCPUs (Intel Xeon).", "Our DFT code, r²SCAN DFPT Γ-point phonons, permittivity and Born charges with their ground state (8 atoms, 4×4×4 k-mesh, further k-points of its own for the field's response): 1.7 min on 4 vCPUs (Intel Xeon).", "pydefect, finite-size charge corrections, 12 runs: 1 to 2 s each on 4 vCPUs (AMD EPYC), summing to 15 s.", "Its runs, timed or not, include those on the perfect crystal, and the semilocal search for the defect's structures."]}}